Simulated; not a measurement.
{"material": "amorphous Hf₆₅Si₂₂Y₁₃ oxide", "nominal_atomic_percent": {"Hf": 22.15, "O": 65.93, "Si": 7.5, "Y": 4.43}, "how_its_cells_were_made": "The learned potential PET-MAD-S 1.6 cooled 6 melts of about 99 atoms (starting temperature 3900 to 4500 K) at 85 to 99 K/ps, with its pressure corrected to DFT's, to 45% of their starting temperature, and then to 300 K in a few ps. VASP, in r²SCAN+rVV10 without spin, then relaxed each glass's atoms and volume at 0 K. Springs kept the hot anions from pairing. So fast a quench leaves more disorder than a real glass has, and the composition may really crystallise or unmix.", "cell": "Number 2 of 6. One cell's values scatter about the glass's.", "atoms_in_the_cell": {"Hf": 22, "O": 64, "Si": 7, "Y": 4}, "structure": {"method": "A learned potential's quench, last relaxed in r²SCAN+rVV10 by our DFT code.", "cubic_cell_side_angstrom": 10.741, "positions_angstrom": {"Hf": [[4.95, 9.97, 1.94], [7.85, 2.62, 10.45], [2.46, 1.33, 10.44], [7.83, 5.54, 0.81], [5.64, 7.97, 8.43], [5.7, 3.18, 7.88], [10.1, 0.21, 9.82], [4.67, 6.65, 2.55], [8.06, 9.64, 1.31], [2.39, 10.7, 4.43], [10.37, 0.39, 6.25], [4.03, 3.32, 4.76], [8.42, 5.71, 7.91], [2.45, 2.08, 7.09], [7.98, 7.09, 3.59], [4.58, 3.52, 1.59], [7.93, 9.61, 6.66], [0.48, 8.7, 2.67], [10.42, 7.51, 9.82], [10.32, 1.21, 2.34], [10.4, 7.2, 5.84], [5.52, 8.63, 4.98]], "O": [[8.53, 0.67, 5.63], [5.98, 8.26, 2.96], [8.81, 6.07, 5.77], [6.44, 5.88, 2.27], [5.79, 2.47, 6.01], [6.62, 4.98, 7.06], [9.54, 2.13, 9.21], [1.24, 3.07, 9.23], [9.99, 4.45, 7.92], [7.31, 4.07, 4.6], [9.15, 3.92, 0.49], [9.6, 10.04, 2.58], [9.22, 9.21, 10.33], [4.06, 6.78, 9.17], [4.81, 4.94, 5.36], [3.88, 4.65, 3.02], [3.75, 3.46, 7.11], [4.53, 9.63, 9.27], [1.7, 8.75, 4.5], [0.33, 2.18, 7.08], [1.54, 8.02, 9.03], [7.68, 8.65, 4.88], [0.62, 3.09, 2.68], [8.68, 2.39, 3.14], [6.32, 9.98, 0.22], [6.8, 9.82, 8.44], [8.81, 5.19, 2.79], [3.82, 0.48, 0.84], [6.41, 6.62, 4.85], [10.02, 7.16, 7.84], [6.33, 6.29, 10.04], [10.03, 3.87, 4.78], [6.12, 1.46, 9.38], [4.14, 5.59, 0.72], [1.96, 3.51, 5.06], [8.28, 7.62, 1.59], [1.47, 6.39, 5.41], [1.94, 6.99, 2.71], [4.54, 8.36, 6.85], [0.51, 1.46, 0.59], [3.89, 7.28, 4.37], [9.99, 7.52, 3.78], [6.76, 10.69, 2.59], [0.4, 1.42, 4.49], [3.36, 1.42, 5.38], [0.75, 5.96, 10.68], [1.28, 10.65, 9.46], [8.82, 6.25, 9.89], [3.32, 1.15, 8.58], [4.06, 8.24, 1.36], [1.7, 10.65, 6.42], [4.97, 2.32, 3.17], [4.17, 10.0, 3.86], [0.67, 8.46, 0.77], [10.0, 9.18, 5.95], [6.17, 10.33, 5.82], [2.85, 3.04, 0.72], [6.54, 3.68, 0.83], [7.34, 7.61, 7.5], [7.48, 3.76, 8.89], [9.46, 10.58, 7.97], [1.33, 10.64, 2.71], [4.75, 4.12, 9.44], [8.74, 0.86, 0.64]], "Si": [[4.85, 5.61, 9.97], [2.29, 7.19, 4.3], [10.59, 3.06, 8.37], [6.37, 5.14, 5.46], [5.86, 10.59, 9.51], [8.73, 3.9, 3.78], [0.62, 3.09, 4.32]], "Y": [[2.68, 9.49, 8.05], [6.8, 1.3, 4.42], [2.49, 7.29, 0.14], [0.71, 3.96, 0.6]]}}, "density": {"method": "The volume that VASP's r²SCAN+rVV10 gave after the learned potential's quench.", "known_error": "It was 4% from the measured density (root mean square) in 45 oxide glasses and dense films.", "g_per_cm3": 7.37}, "thermal_conductivity": {"method": "Calculated by the harmonic theory of Allen and Feldman, in r²SCAN+rVV10 without spin, by our plane-wave PAW DFT code. That relaxed the cell's atoms again at its volume, to 0.003 eV/Å, and found its force constants by perturbation theory, at 500 eV and Γ. They were interpolated to 4×4×4 wavevectors, with the long-ranged forces of the Born charges. A mode's diffusivity sums its couplings to the others by the heat flux, and we gave that sum's delta function a Gaussian's standard deviation of 1.2 meV, which is four spacings of the lower half of the modes. The modes have Bose–Einstein statistics, and the structure is frozen at every temperature. Anharmonicity, the long free paths of sound waves, any electrons' heat and a film's interfaces are left out.", "known_error": "It usually reads low, and it failed its check on films. For about 55 bulk oxide glasses at room temperature, it gave a median 0.8 of the measured value, and 0.65 to 1.1 for eight in ten. About a quarter of those were measured as diffusivities, which we multiplied by our own heat capacities. For 19 oxide and nitride films the median was 0.8 too, but that range was 0.5 to 1.6, and it predicted the changes between one laboratory's films no better than assuming none. In–Zn and In–Ga–Zn oxides read 0.45 to 0.75, and no oxide of Hf or Zr could be checked. Other temperatures are nearly unchecked, and the cold values can be much lower still, as Si₃N₄'s was at 100 K.", "at_300_k_w_per_m_k": 0.735, "along_x_y_and_z_at_300_k_w_per_m_k": [0.766, 0.69, 0.749], "by_temperature_w_per_m_k": {"100 K": 0.372, "150 K": 0.51, "200 K": 0.611, "250 K": 0.683, "300 K": 0.735, "400 K": 0.8, "500 K": 0.837, "600 K": 0.86}}, "dielectric_response": {"method": "Perturbation theory in r²SCAN+rVV10 by our DFT code, on a shifted 2×2×2 mesh, with the ions' part from the harmonic modes at Γ. One soft mode can dominate that part in a cell.", "known_error": "These weren't themselves checked against measurements. In 356 oxide cells both constants were a median 2% above those of a method in VASP, whose static constant erred by about 25% against measured oxides. That one was 1.6 to 1.8 times too high for five of nine films with much La or Zr, and only 0.4 to 0.6 of the four highest measured constants, those of Nb₂O₅, SrTa₂O₆, LaLuO₃ and a bismuth borate.", "electronic_dielectric_constant": 3.82, "static_dielectric_constant": 15.2, "mean_born_charges_e": {"Hf": 4.81, "O": -2.28, "Si": 3.45, "Y": 3.98}}, "run_times": ["r²SCAN+rVV10 relaxation, perturbation theory with a field and Allen–Feldman sums in our DFT code (97 atoms): 790 s on 16 vCPUs (AMD EPYC)."]}